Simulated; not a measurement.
{"formula": "CsLiPuBr5", "space_group": "C2/c", "property": "Bader charges", "method": {"name": "r²SCAN+U (U = 1 eV on Pu), with Bader's analysis of the density", "program": "our DFT code", "known_error": "In our tests on over 100 crystals, our DFT code's and VASP's mean charges of an element differed by 0.01 e in the median, and by about 0.3 e at most, in perchlorates, where our DFT code's match a calculation with all the electrons."}, "notes": ["Sites are numbered by element in the order of the structure's list, and are given only where an element's atoms differ by 0.05 e or more.", "A Bader charge is not an oxidation state: in a salt it's usually smaller, and in an alloy it also counts how the atoms share the space.", "Our own script averages the atoms' charges, and gives any maximum of the density on a bond between two like atoms of a non-metal or metalloid to those atoms.", "The values leave out spin–orbit coupling.", "The remaining notes are on the crystal's structure and ground state.", "With spin–orbit coupling a gap in r²SCAN+U is usually too narrow, so it needn't be nearer the real one than the gap without.", "r²SCAN+U can choose the wrong magnetic order, or give one to a crystal that really has none."], "caution": "The crystal's structure or ground state is in some doubt; see the notes after the results.", "values": {"mean_charges_e": {"Cs": 0.87, "Li": 0.91, "Pu": 1.96, "Br": -0.75}, "charges_of_unlike_sites_e": {"Br1": -0.7, "Br2": -0.76, "Br3": -0.76}, "mean_basin_volumes_Å3": {"Cs": 40.5, "Li": 4.1, "Pu": 21.6, "Br": 44.9}}, "structure": {"cell": {"a": 9.617, "b": 12.991, "c": 10.841, "beta": 112.43}, "sites": [["Cs", "4e", 0, 0.35, 0.25], ["Li", "4e", 0, 0.6941, 0.25], ["Pu", "4a", 0, 0, 0], ["Br", "4e", 0, 0.0771, 0.25], ["Br", "8f", 0.1028, 0.2024, 0.6034], ["Br", "8f", 0.1972, 0.4247, 0.9247]], "relaxed_in": "r²SCAN+U (U = 1 eV on Pu)", "starting_structure": "a calculated one from the Alexandria database"}, "ground_state": {"method": "r²SCAN+U", "program": "our DFT code", "energy_above_hull_meV_per_atom": 40, "magnetic_order": "ferromagnetic", "kind_of_order_is_decided_in_this_method": false}, "notes_on_the_results": {"notes": ["The basins leave out 7% of the cell, where the density is under 0.001 electrons per bohr³.", "The remaining notes are on the crystal's structure and ground state.", "The ground state's moments on plutonium are the spins alone, without the orbital moments that spin–orbit coupling brings. The real moments on plutonium, and their order, may be quite different, or they may vanish.", "The magnetic order is undecided, since the lowest states are too close to rank with confidence."]}, "run_times": {"this_property": ["Our DFT code, r²SCAN+U single point with Bader charges (16 atoms, 96 k-points, spin-polarised): 39 s on 16 vCPUs (AMD EPYC)."]}}